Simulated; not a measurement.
{"property": "core-level binding energies and their shifts (XPS)", "surface": "Mo(110), with half a layer of O in threefold hollows (2×1)", "species": "Mo(C6H6)2 (bis(benzene)molybdenum), after a reaction on the surface. It is split into C6H6Mo (bonded to the surface's Mo and O) and C6H6 (with no bond to the surface). Within the adsorbate 6 Mo–C bonds opened.", "structure_from": "r²SCAN+rVV10 in our DFT code relaxed it, after a search with a learned potential. That search was for the whole adsorbate and met this product on the way, so other products may lie lower, and the barrier to it wasn't calculated. In that functional it lies at -2.67 eV from the clean slab and the free adsorbate.", "series": ["Core levels of the products of the adsorption of compounds of Mo on Mo(110), with half a layer of O in threefold hollows (2×1), changing the ligands", "Core levels of the products of the adsorption of Mo(C6H6)2 on metals with adsorbed O, changing the metal, with its usual cover of O", "Core levels of the products of the adsorption of Mo(C6H6)2 on the metals, nitrides and oxides that meet in selective deposition, changing the surface"], "slab": "The slab was cut from the bulk crystal, with 4 atomic layers. The lowest 2 are held at the bulk's places. Here its cell has 65 Mo, 8 O, 12 C and 12 H in all, on 1.12 nm², which makes 0.89 of the added species per nm². The pattern of O is borrowed from W(110).", "definition": "A binding energy is the energy that takes one electron out of that atom's core shell, with the other electrons relaxed and the nuclei held, as in the main line of an X-ray photoelectron spectrum (XPS). It counts from the Fermi level. For a shift from a gas, the clean face's work function is added. A shift is this line less the other, so that a positive one is a higher binding energy. Its initial-state part is the change in the depth of the shell's Kohn–Sham level without a hole, and its final-state part is the rest, which is negative where the hole is better screened. Satellites, multiplets and vibrations are left out.", "method": "Plane-wave PAW DFT in VASP 6.6.1, in r²SCAN, RPBE and PBEsol, all on that one structure, with a cutoff of 450 eV, real-space projectors, Gaussian smearing of 0.15 eV, a Γ-centred 3×3 mesh, and the Coulomb kernel cut off across the vacuum. The PAW files are Mo_sv, O, C and H. Each energy is the difference of two self-consistent total energies, with and without the hole (ΔSCF). The hole is spherical and has no spin, and the rest of the core is frozen. The runs have no spin. The electron goes to the Fermi level. Our own classical correction, for a charge and its mirror image with the calculated dipole, takes out the repulsion of the hole's periodic images. Charges are Bader's, from critic2, and count the hole's own. They're only a rough guide to a shift, since a hole makes its atom's basin swell, and the border between two atoms of one element moves easily. So a species' gain of Bader electrons overstates what the hole draws from the slab, most of all where its atom is bonded to the surface. A bond here is a distance within about 0.4 Å of the sum of two covalent radii.", "scale": "The calculation gives only differences, so each functional is made to match one measured line of each element, which no shift depends on: Mo 3d5/2 at 227.9 eV from the Fermi level in molybdenum (as given by the X-Ray Data Booklet); C 1s at 290.84 eV in CH4 gas (as given by Wang and Chong, 2025); O 1s at 539.9 eV in H2O gas (as given by Ozaki et al., 2016).", "known_errors": "Our lab check was on faces of metals, clean and with atoms or small molecules. r²SCAN missed 19 measured shifts of the substrate's own top atoms by 0.07 eV on average, or 20% of their mean size (RPBE by 0.06 eV and PBEsol by 0.06 eV), and by 0.1 at most, and had the right sign in 15 of the 15 of 0.2 eV or more. It missed 34 binding energies by 0.20 eV on average, or 0.05% (RPBE by 0.26 eV and PBEsol by 0.27 eV), and by 0.7 at most. In a change of those from one species or surface to another it missed by 0.29 eV, or 23% of the changes' mean size. That met our own marks. It had no case like this one, with such a species on this sort of substrate, so these values' errors may be larger. A transition metal's own line in a compound is less sure: r²SCAN missed 6 measured shifts of Ti, Cr, Fe and Co between gases by 0.45 eV on average, or 18% (HSE06 by 0.30 eV). On the molecules by which we chose the PAW files, r²SCAN's shifts differed on average from those of all-electron PySCF, whose whole core relaxes, by 0.17 eV for Mo (3%; 4 molecules; 0.04 eV in the final-state part alone), 0.05 eV for C (1%; 10 molecules; 0.03 eV in the final-state part alone) and 0.03 eV for O (2%; 8 molecules; 0.05 eV in the final-state part alone). In tests on Al, Cu or Ru, a line moved by 0.02 eV on average and 0.07 at most with the holes twice as far apart, at the same coverage (6 holes, in PBEsol); by 0.01 eV on average and 0.02 at most with a finer k-mesh (6 holes, in PBEsol); by 0.04 eV on average and 0.14 at most with a cutoff of 600 eV and exact projectors (6 holes, in r²SCAN). At the top of a tall species the holes' distance moved one by 0.11 eV. No thicker slab of a metal was tested. No shift of a surface species from a free molecule was checked against measurements, and such a one also has the error of the face's vacuum level. The lines are for this coverage, and include the field of the species in the other cells. In three PBEsol tests outside metals, a quarter of the coverage moved a line by 0.14 to 0.37 eV, or 14 to 27% of the species' change to the vacuum level. A line also depends on its structure: bonds 0.02 Å shorter moved one molecule's Hf 4f by 0.22 eV.", "substrate": {"about": "Its own lines are of a hole in a supercell of 64 atoms of the bulk crystal, at the slab's calculated lattice. The scales' crystals have lattices of their own, so even a pure metal's line can differ a little from the one that sets its scale.", "binding_energy_eV": {"Mo 3d5/2": {"r²SCAN": 227.9, "RPBE": 227.9, "PBEsol": 227.9}}, "clean_face's_work_function_eV": {"r²SCAN": 5.09, "RPBE": 4.9, "PBEsol": 5.16}, "work_function_with_the_species_in_r²SCAN_eV": 3.98}, "lines": [{"line": "Mo 3d5/2", "atom": "Mo1", "which_is": "Mo in C6H6Mo, bonded to 6 C, and to O and 3 Mo of the surface", "atoms_like_it_with_itself": 1, "bond_lengths_ang": {"C": [2.29, 2.32, 2.33, 2.33, 2.36, 2.36], "surface O": [2.1], "surface Mo": [2.53, 2.6, 2.98]}, "height_over_the_clean_face's_outermost_heavy_atom_ang": 0.9, "binding_energy_eV": {"r²SCAN": 227.54, "RPBE": 227.56, "PBEsol": 227.58}, "shifts": [{"from": "the substrate's own line", "eV": {"r²SCAN": -0.36, "RPBE": -0.33, "PBEsol": -0.31}, "initial-state_part_in_r²SCAN_eV": -0.27, "final-state_part_in_r²SCAN_eV": -0.09}, {"from": "free Mo(C6H6)2's Mo bonded to 12 C", "eV": {"r²SCAN": 0.21, "RPBE": 0.02, "PBEsol": 0.17}, "initial-state_part_in_r²SCAN_eV": 2.98, "final-state_part_in_r²SCAN_eV": -2.77}], "in_r²SCAN": {"bader_charge_without_and_with_the_hole_e": [0.79, 0.39], "species'_gain_of_bader_electrons_with_the_hole": 1.22, "correction_for_the_hole's_images_already_included_eV": 0.0}}, {"line": "C 1s", "atom": "C2", "which_is": "C in C6H6Mo, bonded to H, 2 C and Mo", "atoms_like_it_with_itself": 6, "bond_lengths_ang": {"H": [1.08], "C": [1.41, 1.42], "Mo": [2.29]}, "height_over_the_clean_face's_outermost_heavy_atom_ang": 2.5, "binding_energy_eV": {"r²SCAN": 284.66, "RPBE": 284.62, "PBEsol": 284.7}, "shifts": [{"from": "free Mo(C6H6)2's C bonded to H, 2 C and Mo", "eV": {"r²SCAN": -0.2, "RPBE": -0.36, "PBEsol": -0.22}, "initial-state_part_in_r²SCAN_eV": 1.85, "final-state_part_in_r²SCAN_eV": -2.05}], "in_r²SCAN": {"bader_charge_without_and_with_the_hole_e": [-0.14, -1.28], "species'_gain_of_bader_electrons_with_the_hole": 0.85, "range_of_the_like_atoms'_initial-state_shifts_from_this_one_eV": [-0.18, 0.08], "correction_for_the_hole's_images_already_included_eV": -0.01}}, {"line": "C 1s", "atom": "C3", "which_is": "C in C6H6 (which has no bond to the surface), bonded to H and 2 C", "atoms_like_it_with_itself": 6, "bond_lengths_ang": {"H": [1.09], "C": [1.39, 1.39]}, "height_over_the_clean_face's_outermost_heavy_atom_ang": 2.3, "doubt": "The hole draws much of an electron from the slab, although its species has no bond to the surface. That state may be weak in a spectrum, whose main line would then lie higher.", "binding_energy_eV": {"r²SCAN": 284.45, "RPBE": 284.4, "PBEsol": 284.43}, "shifts": [{"from": "free Mo(C6H6)2's C bonded to H, 2 C and Mo", "eV": {"r²SCAN": -0.4, "RPBE": -0.59, "PBEsol": -0.49}, "initial-state_part_in_r²SCAN_eV": 0.95, "final-state_part_in_r²SCAN_eV": -1.35}], "in_r²SCAN": {"bader_charge_without_and_with_the_hole_e": [-0.12, -1.26], "species'_gain_of_bader_electrons_with_the_hole": 0.62, "range_of_the_like_atoms'_initial-state_shifts_from_this_one_eV": [-0.02, 0.05], "correction_for_the_hole's_images_already_included_eV": -0.04}}, {"line": "Mo 3d5/2", "atom": "Mo4", "which_is": "surface Mo bonded to 2 O and 10 Mo, and to Mo of the species", "atoms_like_it_with_itself": 1, "bond_lengths_ang": {"O": [2.06, 2.09], "Mo": "2.61 to 3.22", "species Mo": [2.53]}, "height_over_the_clean_face's_outermost_heavy_atom_ang": -1.1, "binding_energy_eV": {"r²SCAN": 228.11, "RPBE": 228.09, "PBEsol": 228.08}, "shifts": [{"from": "the substrate's own line", "eV": {"r²SCAN": 0.22, "RPBE": 0.19, "PBEsol": 0.18}, "initial-state_part_in_r²SCAN_eV": 0.14, "final-state_part_in_r²SCAN_eV": 0.08}], "in_r²SCAN": {"bader_charge_without_and_with_the_hole_e": [0.47, 0.01], "correction_for_the_hole's_images_already_included_eV": 0.0}}, {"line": "O 1s", "atom": "O5", "which_is": "surface O bonded to 3 Mo, and to Mo of the species", "atoms_like_it_with_itself": 1, "bond_lengths_ang": {"Mo": [2.06, 2.11, 2.16], "species Mo": [2.1]}, "height_over_the_clean_face's_outermost_heavy_atom_ang": 0.1, "binding_energy_eV": {"r²SCAN": 530.72, "RPBE": 530.8, "PBEsol": 531.05}, "in_r²SCAN": {"bader_charge_without_and_with_the_hole_e": [-1.14, -0.78], "correction_for_the_hole's_images_already_included_eV": 0.0}}, {"line": "Mo 3d5/2", "atom": "Mo6", "which_is": "surface Mo bonded to O and 10 Mo, and to Mo of the species", "atoms_like_it_with_itself": 2, "bond_lengths_ang": {"O": [2.05], "Mo": "2.61 to 3.30", "species Mo": [2.98]}, "height_over_the_clean_face's_outermost_heavy_atom_ang": -1.0, "binding_energy_eV": {"r²SCAN": 228.08, "RPBE": 228.02, "PBEsol": 228.03}, "shifts": [{"from": "the substrate's own line", "eV": {"r²SCAN": 0.18, "RPBE": 0.13, "PBEsol": 0.13}, "initial-state_part_in_r²SCAN_eV": 0.3, "final-state_part_in_r²SCAN_eV": -0.12}], "in_r²SCAN": {"bader_charge_without_and_with_the_hole_e": [0.45, 0.0], "correction_for_the_hole's_images_already_included_eV": 0.0}}], "agreement_of_the_functionals": {"shifts_whose_sign_they_agree_on": 5, "shifts_whose_sign_they_disagree_on": 0, "other_shifts_within_0.1_eV_of_zero_in_one_or_more": 1, "their_mean_span": "0.11 eV, or 42% of the shifts' mean size"}, "clean_face's_top_atoms'_binding_energies_in_r²SCAN_eV": ["O bonded to 3 Mo, 0.0 Å deep: 530.12", "Mo bonded to 2 O and 10 Mo, 1.1 Å deep: 228.29", "Mo bonded to O and 10 Mo, 1.2 Å deep: 228.05", "Mo bonded to 14 Mo, 3.4 Å deep: 228.01"], "structure": {"about": "In Å, with z along the outward normal. The atoms with lines are numbered, and the rest of the species and the slab's nearest atoms follow.", "cell_ang": [[10.891, 0.0, 0.0], [-3.63, 10.268, 0.0], [0.0, 0.0, 22.0]], "atoms": ["Mo1 0.00 0.00 0.00", "C2 1.45 -0.65 1.66", "C3 -4.02 -3.55 1.47", "Mo4 -0.64 -1.39 -2.02", "O5 -1.92 -0.39 -0.75", "Mo6 1.96 -1.19 -1.90", "C -0.84 0.03 2.20", "C -0.56 1.35 1.81", "C 0.76 1.69 1.41", "C 1.77 0.70 1.39", "C 0.14 -0.99 2.10", "H -1.85 -0.25 2.47", "H -1.34 2.10 1.81", "H 1.01 2.71 1.13", "H 2.76 0.96 1.05", "H 2.21 -1.41 1.55", "H -0.12 -2.02 2.31", "C -3.54 -2.27 1.20", "C -5.30 -3.72 1.97", "C -6.10 -2.61 2.21", "C -5.64 -1.33 1.93", "C -4.36 -1.16 1.42", "H -2.53 -2.14 0.82", "H -3.38 -4.41 1.29", "H -5.68 -4.72 2.17", "H -7.10 -2.75 2.62", "H -6.28 -0.47 2.10", "H -3.99 -0.16 1.19", "O 3.50 -0.36 -0.82", "O -1.18 -3.05 -0.89", "Mo -1.56 1.27 -2.00", "Mo -3.47 -1.16 -2.06", "O 2.59 2.24 -0.86", "Mo 1.08 1.34 -1.95", "Mo -1.56 -2.58 -4.26", "Mo 0.30 -3.91 -1.99", "Mo 2.88 -3.75 -2.05", "Mo 0.27 0.01 -4.23", "Mo 2.99 0.01 -4.18", "O 7.93 2.19 -0.85", "Mo 1.17 -2.56 -4.24", "Mo 4.83 -1.31 -2.00", "O 1.57 4.74 -0.88", "Mo -2.57 -3.79 -2.11", "O 4.31 -2.94 -0.87", "Mo 3.93 1.25 -2.01", "Mo -2.46 -0.01 -4.21", "Mo 6.53 1.36 -2.07", "Mo 3.89 -2.56 -4.20", "Mo 0.17 3.92 -2.07"]}, "run_times": ["the ground state of a slab in VASP, in PBEsol and then RPBE and then r²SCAN (97 atoms): 3,233 s on 16 vCPUs (AMD EPYC).", "a core hole of a slab in VASP, in PBEsol and then RPBE and then r²SCAN, 6 runs (97 atoms): 2,854 to 5,427 s each on 16 vCPUs (AMD EPYC, Intel Xeon)."]}